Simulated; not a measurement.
{"formula": "MgNiPtO4", "space_group": "Imma", "property": "band gap", "method": {"name": "HSE06, without phonons or spin–orbit coupling, but for the values that name the coupling", "program": "dft", "known_error": "In our tests on 44 magnetic insulators of 3d metals, HSE06 missed the measured gap, mostly an edge of absorption, by 0.7 eV on average, and was usually too wide."}, "notes": ["Whether the gap is direct is judged in the zone of the magnetic cell, which is twice as large as the crystal's primitive cell and folds its bands.", "That is with the moments along c, and is only an estimate, since a magnet's band edges may be other states in the two methods.", "The remaining notes are on the crystal's structure and ground state.", "r²SCAN+U can choose the wrong magnetic order, or give one to a crystal that really has none."], "values": {"band_gap_eV": 2.39, "gap_type": "indirect", "least_direct_gap_eV": 2.43, "band_gap_with_spin_orbit_eV": 2.47, "sizes_of_the_largest_moments_within_atomic_spheres_μB": {"Ni": 1.71}}, "structure": {"cell": {"a": 5.896, "b": 6.112, "c": 8.602}, "sites": [["Mg", "4e", 0, 0.25, 0.6409], ["Ni", "4c", 0.25, 0.25, 0.25], ["Pt", "4a", 0, 0, 0], ["O", "8h", 0, 0.0182, 0.2349], ["O", "8i", 0.2266, 0.25, 0.0032]], "relaxed_in": "r²SCAN+U (U = 2.4 eV on Ni)", "starting_structure": "a calculated one from the Alexandria database"}, "ground_state": {"method": "r²SCAN+U", "program": "dft", "energy_above_hull_meV_per_atom": 4, "band_gap_eV": 1.21, "band_gap_with_spin_orbit_eV": 1.29, "magnetic_order": "antiferromagnetic"}, "notes_on_the_results": {"notes": ["The gap with spin–orbit coupling is HSE06's, plus the 0.08 eV that the coupling adds to the gap in r²SCAN+U on this structure."]}, "run_times": {"this_property": ["HSE06 single point with band energies (28 atoms, 24 k-points, bands at 5 k-points, spin-polarised): 95 s on 16 vCPUs (AMD EPYC)."]}}